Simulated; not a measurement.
{"formula": "NiPtZn", "space_group": "Cm", "property": "electric field gradients and quadrupole couplings", "method": {"name": "r²SCAN", "program": "our DFT code", "known_error": "These runs use our DFT code's usual PAW data, as the ground state did."}, "notes": ["The gradients are for atoms at rest. Vzz is the tensor's principal value of largest size. A coupling is the size of eQVzz/h, for the isotope's tabulated quadrupole moment Q (Stone, IAEA, INDC(NDS)-0833, 2021). A site's number counts its element's sites in the structure's order.", "Spin–orbit coupling is left out, which can move the gradients at and beside Pt. In our tests it moved some heavy elements' by next to nothing, and Bi's in Bi₂Se₃ by over half.", "The gradients are those of the magnetic state, whose order, uneven filling of the orbitals or slight distortion can give a site a gradient or an asymmetry that the structure's symmetry forbids. Where it makes a site's atoms differ, the largest is given. An NQR line leaves out the hyperfine field of that order, which would split it.", "The remaining notes are on the crystal's structure and ground state.", "r²SCAN can give a metal moments that are too large, or that the real one lacks, and can choose the wrong order."], "caution": "Some of these results are doubtful; see the notes after them.", "values": {"sites": {"Ni1": {"Vzz_1e21_V_per_m2": 1.66, "asymmetry": 0.29, "isotope": "61Ni", "quadrupole_coupling_size_MHz": 6.5, "highest_NQR_line_MHz": 3.3}, "Ni2": {"Vzz_1e21_V_per_m2": -2.03, "asymmetry": 0.02, "isotope": "61Ni", "quadrupole_coupling_size_MHz": 7.95, "highest_NQR_line_MHz": 3.98}, "Pt1": {"Vzz_1e21_V_per_m2": 13.0, "asymmetry": 0.65, "Vzz_axis": "at 56° to its shortest bond (to Ni)"}, "Pt2": {"Vzz_1e21_V_per_m2": 11.6, "asymmetry": 0.05, "Vzz_axis": "at 43° to its shortest bond (to Zn)"}, "Zn1": {"Vzz_1e21_V_per_m2": -2.12, "asymmetry": 0.46, "isotope": "67Zn", "quadrupole_coupling_size_MHz": 6.26, "highest_NQR_line_MHz": 1.81}, "Zn2": {"Vzz_1e21_V_per_m2": 2.98, "asymmetry": 0.42, "isotope": "67Zn", "quadrupole_coupling_size_MHz": 8.78, "highest_NQR_line_MHz": 2.55}}}, "structure": {"cell": {"a": 7.996, "b": 3.829, "c": 5.265, "beta": 103.89}, "sites": [["Ni", "2a", 0, 0, 0], ["Ni", "2a", 0.3286, 0, 0.1551], ["Pt", "2a", 0.3407, 0, 0.6713], ["Pt", "2a", 0.657, 0, 0.3132], ["Zn", "2a", 0.6738, 0, 0.8373], ["Zn", "2a", 0.9938, 0, 0.4827]], "relaxed_in": "r²SCAN", "starting_structure": "a calculated one from the Alexandria database"}, "ground_state": {"method": "r²SCAN", "program": "our DFT code", "energy_above_hull_meV_per_atom": 60, "magnetic_order": "ferromagnetic"}, "notes_on_the_results": {"notes": ["By Löwdin's projections in our DFT code, Pt1's d orbitals hold 9.28 electrons, and dxy + dx²−y² − (dxz + dyz)/2 − dz² is −0.06, with z along the axis of Vzz; Pt2's d orbitals hold 9.24 electrons, and dxy + dx²−y² − (dxz + dyz)/2 − dz² is −0.04, with z along the axis of Vzz. These counts move charge from anions to cations, so they compare only between sites with like neighbours, and to about 0.03 electron. A positive imbalance makes Vzz more positive, but uneven p orbitals, which aren't counted, often outweigh it.", "The gradient at Pt1 and Pt2 is what is left of large parts that cancel.", "The gradient at Ni1 and Ni2 is less sure than the known error says. In our repeats of gradients over 0.3 × 10²¹ V/m² that passed our other checks, our DFT code's and VASP's sizes differed by over a quarter at 17 of 48 sites of Ni, against 4% of the sites of most other elements.", "At Ni1, Ni2, Zn1 and Zn2, a coarser mesh of k-points may change the gradient by up to a quarter, or by 0.04 × 10²¹ V/m² where it is small.", "We haven't compared a gradient at Pt1 and Pt2 with measurement, so the known error doesn't cover it."]}, "run_times": {"this_property": ["Our DFT code, r²SCAN single point with electric field gradients (6 atoms, 5,184 k-points, spin-polarised): 5.8 min on 16 vCPUs (Intel Xeon).", "Our DFT code, r²SCAN single point with electric field gradients on a coarser k-mesh as a check (6 atoms, 2,304 k-points, spin-polarised): 2.1 min on 16 vCPUs (Intel Xeon).", "Our DFT code, r²SCAN single point (6 atoms, 1,470 k-points, spin-polarised): 1.9 min on 16 vCPUs (AMD EPYC).", "Together these used 2.6 vCPU-hours."]}}